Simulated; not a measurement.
{"formula": "ZrIrSn", "space_group": "P-62c", "property": "relaxed structure and ground state", "method": {"name": "HSEsol", "program": "dft", "in_general": "The crystal is relaxed with density functional theory in a plane-wave PAW code, using HSEsol, a hybrid of PBEsol with a quarter of exact exchange at short range, with spin. DFT starts from a learned potential's guess (PET-MAD or PET-OMat) where that lies near the starting structure, and from the starting structure too where the guess goes far. A few collinear magnetic orders are tried wherever a moment survives, and the relaxation keeps the starting symmetry unless such an order lowers it. All this is at 0 K, for perfectly ordered crystals, without zero-point energy, spin–orbit coupling, a Hubbard U or long-range dispersion forces. Here r²SCAN relaxes each crystal first and searches its magnetic orders. HSEsol then relaxes it again on a coarser k-mesh, and its energy is corrected to the usual mesh by the change that r²SCAN shows between the two. In HSE06, where we tested it, that leaves an error of about 2 meV per atom in an insulator, and up to 20 in a metal. Where both functionals give a crystal no moments and a gap of over 0.15 eV, and r²SCAN shows that the coarser mesh displaces its structure, that is corrected in the same way.", "caveats": ["HSEsol keeps HSE06's screening length, which HSE06's authors chose partly by its agreement with 13 solids' measured band gaps."]}, "notes": ["HSEsol began from r²SCAN's result, and ran on a coarser k-mesh. Its energy is corrected to the usual mesh by the change that r²SCAN shows between the two, which in a metal leaves it uncertain by 5 to 20 meV per atom."], "structure": {"cell": {"a": 7.279, "c": 7.288}, "sites": [["Zr", "6h", 0.0192, 0.4053, 0.25], ["Ir", "2b", 0, 0, 0.25], ["Ir", "4f", "1/3", "2/3", 0.5384], ["Sn", "6g", 0.7298, 0, 0]], "relaxed_in": "HSEsol", "starting_structure": "a calculated one from the Materials Project", "before_relaxation": {"space_group": "P-62c", "cell": {"a": 7.352, "c": 7.406}, "sites": [["Zr", "6h", 0.0189, 0.4045, 0.25], ["Ir", "2b", 0, 0, 0.25], ["Ir", "4f", "1/3", "2/3", 0.5385], ["Sn", "6g", 0.7296, 0, 0]]}}, "values": {"volume_Å3_per_atom": 18.58, "density_g_per_cm3": 11.98, "formation_energy_eV_per_atom": -0.959, "band_gap_eV": 0.0, "magnetic_order": "none"}, "notes_on_the_results": {"notes": ["Relaxed ZrIrSn: space group P-62c, 18 atoms in the primitive cell, 18.58 Å³ per atom, 11.98 g/cm³", "Neighbours: Zr has 5 Ir (2 at 2.81, 1 at 2.88 and 2 at 2.99 Å), 6 Sn (2 at 3.04, 2 at 3.07 and 2 at 3.20 Å) and 4 Zr (2 at 3.65 and 2 at 3.67 Å). Ir1 has 6 Sn at 2.68 Å and 3 Zr at 2.88 Å. Ir2 has 3 Sn at 2.70 Å, 6 Zr (3 at 2.81 and 3 at 2.99 Å) and 1 Ir at 3.08 Å. Sn has 4 Ir (2 at 2.68 and 2 at 2.70 Å) and 6 Zr (2 at 3.04, 2 at 3.07 and 2 at 3.20 Å). The shortest Sn–Sn distance is 3.41 Å.", "Formation energy: −0.959 eV per atom, from ω-Zr (space group P6/mmm; HSEsol puts this form 12 meV per atom lower than hcp Zr), fcc Ir (space group Fm-3m) and grey Sn (space group Fd-3m).", "Magnetism: no moments. No lower state with moments came from a search in r²SCAN, or from a start with high spins in HSEsol.", "r²SCAN had relaxed the crystal to 19.21 Å³ per atom.", "Band gap (HSEsol): none, so it is a metal."]}, "run_times": {"this_calculation": ["The learned potential PET-MAD, first guess at the structure, which DFT may not use (18 atoms): 11 s on 4 vCPUs (AMD EPYC).", "r²SCAN single point, 6 runs (18 atoms): from 13 s (4×4×4 k-mesh) to 39 s (5×5×5 k-mesh, spin-polarised, light settings) on 4 vCPUs (AMD EPYC), summing to 2.9 min.", "r²SCAN single point (18 atoms, 7×7×7 k-mesh): 17 s on 16 vCPUs (AMD EPYC).", "r²SCAN relaxation (18 atoms, 5×5×5 k-mesh, 6 steps): 18 s on 16 vCPUs (AMD EPYC).", "HSEsol single point, 3 runs (18 atoms, 4×4×4 k-mesh): from 2.7 min to 4.3 min (spin-polarised) on 32 vCPUs, summing to 10 min.", "HSEsol relaxation (18 atoms, 4×4×4 k-mesh, 7 steps): 7.9 min on 32 vCPUs (Intel Xeon).", "Together these used 10 vCPU-hours."]}}